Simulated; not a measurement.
{"formula": "Rb2SnP2", "space_group": "Ibam", "property": "Bader charges", "method": {"name": "r²SCAN+rVV10, with Bader's analysis of the density", "program": "our DFT code", "known_error": "In our tests on over 100 crystals, our DFT code's and VASP's mean charges of an element differed by 0.01 e in the median, and by about 0.3 e at most, in perchlorates, where our DFT code's match a calculation with all the electrons."}, "notes": ["A Bader charge is not an oxidation state: in a salt it's usually smaller, and in an alloy it also counts how the atoms share the space.", "Our own script averages the atoms' charges, and gives any maximum of the density on a bond between two like atoms of a non-metal or metalloid to those atoms.", "The values leave out spin–orbit coupling.", "The remaining notes are on the crystal's structure and ground state.", "The gap in r²SCAN+rVV10 is typically 20 to 30% too narrow, by our tests."], "values": {"mean_charges_e": {"Rb": 0.78, "Sn": 0.92, "P": -1.24}, "mean_basin_volumes_Å3": {"Rb": 31.1, "Sn": 20.9, "P": 42.0}}, "structure": {"cell": {"a": 7.301, "b": 13.67, "c": 6.703}, "sites": [["Rb", "8j", 0.1543, 0.3526, 0], ["Sn", "4a", 0, 0, 0.25], ["P", "8j", 0.1804, 0.1008, 0]], "relaxed_in": "r²SCAN+rVV10", "starting_structure": "a calculated one, made by putting other elements into a structure from the Materials Project or the Crystallography Open Database and relaxing it with the learned potential PET-OMat"}, "ground_state": {"method": "r²SCAN+rVV10", "program": "our DFT code", "energy_above_hull_meV_per_atom": 11, "magnetic_order": "none"}, "run_times": {"this_property": ["Our DFT code, r²SCAN+rVV10 single point with Bader charges (10 atoms, 135 k-points): 40 s on 4 vCPUs (Intel Xeon)."]}}